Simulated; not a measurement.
{"formula": "Ba2NiZn4", "space_group": "I4/mmm", "property": "plasma frequency and Fermi velocity", "method": {"name": "r²SCAN", "program": "The DFT code and BoltzTraP2 26.3.1", "known_error": "In our tests on 28 metals, its plasma frequencies missed the measured ones by 13% in the median and were mostly too high, most of all in the magnets Fe and FeSn, at 1.7 and 2.6 times the measured."}, "notes": ["BoltzTraP2 interpolated the bands from 264 irreducible k-points. The sums over the Fermi surface are at 300 K, without spin–orbit coupling. The plasma frequency is Drude's, unscreened. All electrons are taken to have one mean free path λ, which isn't calculated. Correlations that make electrons heavier are left out."], "structure": {"cell": {"a": 4.707, "c": 17.059}, "sites": [["Ba", "4e", 0, 0, 0.3482], ["Ni", "2a", 0, 0, 0], ["Zn", "4c", 0, 0.5, 0], ["Zn", "4e", 0, 0, 0.1328]], "relaxed_in": "r²SCAN", "starting_structure": "a calculated one from the Alexandria database"}, "values": {"plasma_frequency_eV": 2.52, "rms_fermi_velocity_1e5_m_per_s": 2.98, "resistivity_times_mean_free_path_1e-16_ohm_m2": 25.8, "lowest_plasma_frequency_eV": 2.35, "highest_plasma_frequency_eV": 2.85, "resistivity_times_mean_free_path_along_best_axis_1e-16_ohm_m2": 19.9, "resistivity_times_mean_free_path_along_worst_axis_1e-16_ohm_m2": 30.2}, "ground_state": {"method": "r²SCAN", "program": "dft", "energy_above_hull_meV_per_atom": 86, "magnetic_order": "none"}, "notes_on_the_results": {"notes": ["The plasma frequency is 2.35 eV in the ab plane and 2.85 along c, with a root mean square of 2.52. On their own k-mesh, these sums have 0.74 states per eV and atom at the Fermi level.", "The resistivity times λ is 30.2 × 10⁻¹⁶ Ω m² in the ab plane and 19.9 along c, with a harmonic mean of 25.8."]}, "run_times": {"this_property": ["r²SCAN single point with band energies, 2 runs (7 atoms, 243 k-points): 15 s (bands at 108 k-points) and 17 s (bands at 48 k-points) on 4 vCPUs.", "r²SCAN single point with band energies, 3 runs (7 atoms, 243 k-points): from 8 s to 12 s (both of those: bands at 320 k-points) on 16 vCPUs (AMD EPYC), summing to 28 s.", "BoltzTraP2, band interpolation and Boltzmann transport, 3 runs (7 atoms, 5 bands): from 3 s (108 irreducible k-points) to 5 s (264 irreducible k-points) on 4 vCPUs (AMD EPYC), summing to 12 s.", "Together these used 10 vCPU-minutes."]}}